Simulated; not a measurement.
{"formula": "Ag3ZrBr8", "space_group": "R-3m", "property": "relaxed structure and formation energy", "method": {"name": "r²SCAN+rVV10", "program": "dft", "known_error": "On layered crystals in our tests, it missed measured formation enthalpies by 0.08 eV per atom and volumes by 1.9% on average. Its competing phases and elements may have used any of our builds. Put on one zero, their energies agreed within 0.13 meV per atom in nine of ten, but about one magnetic run in fifty ended in another state."}, "notes": ["The hull is built from a list of measured and predicted phases of these elements, in the same method. Most of those were relaxed by a learned potential and then loosely by DFT, which in a few left the potential's cell as it was.", "In our tests the cohesive energies of 22 transition metals missed by 0.4 eV per atom on average, and a compound carries its elements' errors in proportion.", "The states at the Fermi level are averaged over about 0.1 eV.", "A label such as Br1 counts that element's sites, in the structure's order.", "Our list of phases has no other structure of this formula, so none was compared.", "Without a U, r²SCAN+rVV10 can turn an insulating oxide or halide with moments into a metal.", "r²SCAN+rVV10 can give a metal moments that are too large, or that the real one lacks, and can choose the wrong order."], "caution": "Some of these results are doubtful; see the notes after them.", "structure": {"cell": {"a": 8.055, "c": 18.185}, "sites": [["Ag", "9d", 0.5, 0, 0.5], ["Zr", "3b", 0, 0, 0.5], ["Br", "6c", 0, 0, 0.2377], ["Br", "18h", 0.1516, 0.8484, 0.5873]], "relaxed_in": "r²SCAN+rVV10", "before_relaxation": {"source": "a calculated one from the Alexandria database", "space_group": "R-3m", "cell": {"a": 8.279, "c": 19.913}, "sites": [["Ag", "9d", 0.5, 0, 0.5], ["Zr", "3b", 0, 0, 0.5], ["Br", "6c", 0, 0, 0.2274], ["Br", "18h", 0.149, 0.851, 0.5798]]}}, "values": {"formation_energy_eV_per_atom": -0.865, "energy_above_hull_meV_per_atom": 27, "cohesive_energy_eV_per_atom": 3.14, "band_gap_eV": 0.0, "states_at_fermi_level_per_eV_per_atom": 0.56, "unenhanced_sommerfeld_coefficient_mJ_per_K2_per_mol_of_atoms": 1.32, "density_g_per_cm3": 5.14, "volume_Å3_per_atom": 28.38, "magnetic_order": "ferromagnetic", "kind_of_order_is_decided_in_this_method": false, "net_moment_μB_per_formula_unit": 1.0, "dimensions_of_bonding": 2, "is_polar": false, "nearest_neighbours_Å": {"Zr–Br": 2.64, "Ag–Br": 2.66}, "neighbours": {"Ag": "6 Br (2 at 2.66 and 4 at 2.91 Å) [AgBr₆ octahedron, angles 82 to 98°]", "Zr": "6 Br at 2.64 Å [ZrBr₆ octahedron]", "Br1": "3 Ag at 2.66 Å", "Br2": "1 Zr at 2.64 Å and 2 Ag at 2.91 Å"}, "lowest_mixture_of_other_formulas": [{"formula": "Ag3Br4", "space_group": "C2/m", "share_of_atoms": 0.583, "formation_energy_eV_per_atom": -0.397, "structure_is_by_analogy": true}, {"formula": "ZrBr4", "space_group": "P2/c", "share_of_atoms": 0.417, "formation_energy_eV_per_atom": -1.582, "structure_is_by_analogy": true}], "energy_above_that_mixture_meV_per_atom": 27}, "notes_on_the_results": {"notes": ["DFT reaches this structure both by itself and after a learned potential has taken the relaxation's first steps. No distortion of lower symmetry was looked for, except any that an order of spins or orbitals brings, so the crystal may be unstable against one.", "Through its 6 Br, Ag shares edges with 4 Ag and 2 Zr. Through its 6 Br, Zr shares edges with 6 Ag.", "The strongest bonds, judged by their lengths, form layers, and the shortest contact between those is Br–Br at 3.82 Å.", "The formation energy is relative to fcc Ag, ω-Zr (lower in r²SCAN+rVV10 than its usual form) and solid Br₂.", "The magnetic order is undecided, since a rougher run with opposed spins, which are slight within the atomic spheres, ended near or below parallel spins and wasn't followed up.", "Its Fermi level lies about 0.2 eV below a gap of about 1.9 eV, with 1 hole between them for every 12 atoms."]}, "run_times": {"relaxation_and_ground_state": ["The learned potential PET-MAD, first guess at the structure, which DFT may not use (12 atoms): 13 s on 4 vCPUs (AMD EPYC).", "r²SCAN+rVV10 single point, 5 runs (12 atoms): from 10 s (4×4×4 k-mesh, light settings) to 22 s (3×3×3 k-mesh, spin-polarised) on 4 vCPUs (Intel Xeon), summing to 74 s.", "r²SCAN+rVV10 single point, 4 runs (spin-polarised, light settings): from 5 s (12 atoms, 4×4×4 k-mesh) to 12 s (24 atoms, 32 k-points) on 16 vCPUs, summing to 34 s.", "r²SCAN+rVV10 relaxation, 5 runs (12 atoms): from 5 s (50 k-points, spin-polarised, 2 steps) to 19 s (7×7×7 k-mesh, spin-polarised, 2 steps) on 16 vCPUs, summing to 57 s.", "r²SCAN+rVV10 single point with band energies, 3 runs (12 atoms, 7×7×7 k-mesh, spin-polarised): from 11 s (bands at 11 k-points) to 13 s (bands at 91 k-points) on 16 vCPUs (AMD EPYC), summing to 36 s.", "Together these used 40 vCPU-minutes."]}}